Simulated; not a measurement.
{"formula": "SrZrP2", "space_group": "R-3m", "property": "relaxed structure and formation energy", "method": {"name": "r²SCAN", "program": "dft", "known_error": "On compounds other than oxides and halides in our tests, it missed measured formation enthalpies by 0.06 eV per atom and volumes by 1.6% on average. Its competing phases and elements may have used any of our builds. Put on one zero, their energies agreed within 0.13 meV per atom in nine of ten, but about one magnetic run in fifty ended in another state."}, "notes": ["A learned potential took the relaxation's first steps, and DFT finished it. No distortion of lower symmetry was looked for, except any that an order of spins or orbitals brings, so the crystal may be unstable against one.", "The hull is built from a list of measured and predicted phases of these elements, in the same method. Most of those were relaxed by a learned potential and then loosely by DFT, which in a few left the potential's cell as it was.", "In our tests the cohesive energies of 22 transition metals missed by 0.4 eV per atom on average, and a compound carries its elements' errors in proportion.", "The states at the Fermi level are averaged over about 0.1 eV.", "Our list of phases has no other structure of this formula, so none was compared."], "values": {"formation_energy_eV_per_atom": -1.432, "energy_above_hull_meV_per_atom": 0, "cohesive_energy_eV_per_atom": 5.0, "band_gap_eV": 0.0, "states_at_fermi_level_per_eV_per_atom": 0.1, "unenhanced_sommerfeld_coefficient_mJ_per_K2_per_mol_of_atoms": 0.23, "density_g_per_cm3": 4.32, "volume_Å3_per_atom": 23.12, "magnetic_order": "none", "dimensions_of_bonding": 3, "is_polar": false, "nearest_neighbours_Å": {"Zr–P": 2.7, "Sr–P": 3.02}, "neighbours": {"Sr": "6 P at 3.02 Å [SrP₆ octahedron, angles 81 to 99°]", "Zr": "6 P at 2.70 Å [ZrP₆ octahedron, angles 86 to 94°]", "P": "3 Zr at 2.70 Å and 3 Sr at 3.02 Å"}, "shortest_distances_of_other_pairs_Å": {"Sr–Sr": 3.94, "Zr–Zr": 3.94}, "lowest_mixture_of_other_formulas": [{"formula": "SrP", "space_group": "P-62m", "share_of_atoms": 0.5, "formation_energy_eV_per_atom": -1.251, "structure_is_from": "the Materials Project"}, {"formula": "ZrP", "space_group": "P6_3/mmc", "share_of_atoms": 0.5, "formation_energy_eV_per_atom": -1.557, "structure_is_from": "the Materials Project"}], "energy_above_that_mixture_meV_per_atom": -28}, "structure": {"cell": {"a": 3.936, "c": 20.681}, "sites": [["Sr", "3a", 0, 0, 0], ["Zr", "3b", 0, 0, 0.5], ["P", "6c", 0, 0, 0.2369]], "relaxed_in": "r²SCAN", "before_relaxation": {"source": "a calculated one, made by putting other elements into a structure from the Materials Project or the Crystallography Open Database and relaxing it with the learned potential PET-OMat", "space_group": "R-3m", "cell": {"a": 3.934, "c": 20.699}, "sites": [["Sr", "3a", 0, 0, 0], ["Zr", "3b", 0, 0, 0.5], ["P", "6c", 0, 0, 0.2367]]}}, "notes_on_the_results": {"notes": ["Through its 6 P, Sr shares edges with 6 Sr and 6 Zr, and corners with 6 Zr. Through its 6 P, Zr shares edges with 6 Sr and 6 Zr, and corners with 6 Sr.", "The formation energy is relative to fcc Sr (ferromagnetic in r²SCAN, unlike the real metal; the moments lower that metal by about 8 meV per Sr atom), ω-Zr (lower in r²SCAN than its usual form) and black P (measured enthalpies usually start from red P or else from white P, which lies higher).", "The relaxed crystal is itself among the listed phases, one from Alexandria.", "No moments survive from a start with parallel spins.", "It has no gap, as the valence and conduction bands overlap, by at least 0.61 eV."]}, "run_times": {"relaxation_and_ground_state": ["The learned potential PET-MAD, first guess at the structure, which DFT may not use (4 atoms): 13 s on 4 vCPUs (AMD EPYC).", "r²SCAN single point, 3 runs (4 atoms): from 4 s (108 k-points, spin-polarised) to 5 s (392 k-points, light settings) on 4 vCPUs, summing to 14 s.", "r²SCAN relaxation, 2 runs (4 atoms): 13 s (500 k-points, 4 steps) and 22 s (2,704 k-points, 3 steps) on 4 vCPUs (Intel Xeon).", "r²SCAN single point with band energies, 3 runs (4 atoms, 500 k-points): from 6 s (bands at 8 k-points) to 14 s (bands at 836 k-points) on 4 vCPUs (Intel Xeon), summing to 34 s.", "Together these used 6.4 vCPU-minutes."]}}